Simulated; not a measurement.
{"formula": "Cs3Cr2O8H", "space_group": "C2/c", "property": "spin–orbit splittings at the band edges", "method": {"name": "r²SCAN with spin–orbit coupling", "program": "dft", "known_error": "In our tests on 11 semiconductors with no atom heavier than tellurium, r²SCAN's split-off energies were typically 5% under the measured ones (in Carrier and Wei, arXiv:cond-mat/0403409), while its gaps are usually too narrow, and its spin splittings have had only one test against measurement (Sakano et al., arXiv:1205.3005)."}, "notes": ["The bands, and so the gap, were made self-consistent with spin–orbit coupling, with no atom moved.", "The crystal has an inversion, which with time reversal keeps every level twofold, so no band's spins are split.", "Coordinates of k are in the reciprocal axes of the conventional cell.", "The remaining notes are on the crystal's structure and ground state.", "In a chromate or an alkali metal's vanadate, the gap in r²SCAN can be too wide, as four were by 15 to 23% in our tests."], "values": {"r²SCAN_gap_without_the_coupling_eV": 3.29, "r²SCAN_gap_with_the_coupling_eV": 3.29, "valence_top_at": "Γ", "conduction_bottom_at": "zone-boundary point k = (0.5, 0.5, −0.5)", "valence_spin_splitting_meV": 0, "valence_spin_splitting_coefficient_α_eV_Å": 0, "conduction_spin_splitting_meV": 0, "conduction_spin_splitting_coefficient_α_eV_Å": 0}, "structure": {"cell": {"a": 16.165, "b": 6.316, "c": 10.743, "beta": 102.3}, "sites": [["Cs", "4e", 0, 0.2383, 0.25], ["Cs", "8f", 0.1887, 0.2715, 0.6503], ["Cr", "8f", 0.1151, 0.222, 0.9643], ["O", "8f", 0.0097, 0.1649, 0.9482], ["O", "8f", 0.1273, 0.4441, 0.8947], ["O", "8f", 0.1564, 0.2358, 0.1159], ["O", "8f", 0.1577, 0.0287, 0.9004], ["H", "4a", 0, 0, 0]], "relaxed_in": "r²SCAN", "starting_structure": "a calculated one from the Open Quantum Materials Database"}, "ground_state": {"method": "r²SCAN", "program": "dft", "energy_above_hull_meV_per_atom": 3, "magnetic_order": "none"}, "notes_on_the_results": {"notes": ["Without the coupling, neither edge is a threefold level that lies clear of the other bands, so no split-off energy is given."]}, "run_times": {"this_property": ["r²SCAN+SOC single point with band energies (28 atoms, 24 k-points, with a search for the band edges over many further k-points): 35 s on 16 vCPUs (Intel Xeon)."]}}